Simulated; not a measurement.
{"formula": "LiThBiS", "space_group": "P4/nmm", "property": "band gap", "method": {"name": "HSE06, without phonons or spin–orbit coupling, but for the values that name the coupling", "program": "dft", "known_error": "In our tests on 56 compounds of Tl, Pb or Bi, HSE06 without spin–orbit coupling missed the measured gap by 0.5 eV on average, and was usually too wide."}, "notes": ["The change that spin–orbit coupling makes to the gap is from HSE06 made self-consistent with it.", "In our tests on 16 gaps under 4 eV, HSE06 with the coupling was 0.2 eV narrower than measured on average, and it can be 1 eV narrower in an ionic crystal."], "caution": "Some of these results are doubtful; see the notes after them.", "values": {"band_gap_eV": 0.55, "gap_type": "indirect, but nearly direct", "valence_top_at": "Γ", "conduction_bottom_at": "Z", "least_direct_gap_eV": 0.57, "least_direct_gap_at": "Γ", "band_gap_with_spin_orbit_eV": 0.0}, "structure": {"origin_choice": 2, "cell": {"a": 4.481, "c": 9.955}, "sites": [["Li", "2a", 0.75, 0.25, 0], ["Th", "2c", 0.25, 0.25, 0.3289], ["Bi", "2c", 0.25, 0.25, 0.8172], ["S", "2b", 0.75, 0.25, 0.5]], "relaxed_in": "r²SCAN", "starting_structure": "a calculated one from the Alexandria database"}, "ground_state": {"method": "r²SCAN", "program": "dft", "energy_above_hull_meV_per_atom": 36, "band_gap_eV": 0.42, "band_gap_with_spin_orbit_eV": 0.0, "magnetic_order": "none"}, "notes_on_the_results": {"notes": ["With the coupling, any gap is under 0.05 eV."]}, "run_times": {"this_property": ["HSE06 single point with band energies (8 atoms, 72 k-points, bands at 1 k-point): 11 s on 16 vCPUs (AMD EPYC).", "HSE06+SOC single point (8 atoms, 72 k-points): 1.7 min on 16 vCPUs (Intel Xeon).", "Together these used 31 vCPU-minutes."]}}